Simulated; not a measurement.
{"formula": "CuVO3", "space_group": "Im-3", "property": "vacancy", "of": {"defect": "Cu vacancy", "site": ["Cu", "2a", 0, 0, 0], "charge": 0}, "method": {"name": "r²SCAN supercell, relaxed in a fixed cell", "program": "dft", "known_error": "In 25 pure metals the vacancy's energy was 0.3 eV from the measured one on average and up to 1.1 eV off; no alloy or metallic compound was checked, and of magnetic compounds only two oxides, whose O vacancies were 0.3 and 0.9 eV too high."}, "notes": ["It is in a ferrimagnetic supercell of 80 atoms that repeats every 10.2 Å.", "An element's sites are numbered in the order in which the structure lists them.", "The remaining notes are on the crystal's structure and ground state.", "A real form can lie above another if it is made at high pressure or temperature. DFT can also misrank two forms, as r²SCAN puts rutile above anatase, and hcp Co above bcc.", "r²SCAN binds monovalent Cu in oxides too weakly against divalent Cu and the metal, by about 0.1 eV for each Cu atom in our test against measurement. So it makes Cu₂O unstable against CuO and Cu, though the real one is stable.", "Without a U, r²SCAN can turn an insulating oxide or halide with moments into a metal.", "r²SCAN can give a metal moments that are too large, or that the real one lacks, and can choose the wrong order."], "caution": "Some of these results are doubtful; see the notes after them.", "values": {"formation_energy_with_its_atom_put_in_its_element_eV": -0.69, "the_same_with_no_atom_moved_eV": -0.39, "element_as": "fcc Cu (space group Fm-3m)", "change_of_net_moment_muB": 1.0}, "structure": {"cell": {"a": 7.217}, "sites": [["Cu", "2a", 0, 0, 0], ["Cu", "6b", 0, 0.5, 0.5], ["V", "8c", 0.25, 0.25, 0.25], ["O", "24g", 0, 0.1847, 0.3023]], "relaxed_in": "r²SCAN", "starting_structure": "a calculated one from the Materials Project"}, "ground_state": {"method": "r²SCAN", "program": "dft", "energy_above_hull_meV_per_atom": 76, "magnetic_order": "ferrimagnetic"}, "notes_on_the_results": {"notes": ["Another defect let the crystal relax to a form that is 4 meV per atom lower, so the crystal may be unstable, though in a metal so small a gain may come from the sampling of k-points.", "Of the sites that DFT relaxed, the cheapest is Cu1. Since its energy is below zero, the perfect crystal would give up some Cu to the element.", "Relaxing moves the nearest atoms: 12 O by 0.03 Å outwards on average.", "A learned potential (PET-OMat) gave DFT its first guess, and found no other low minimum by pushing the atoms around this vacancy. A further site was relaxed only with that potential, which puts Cu2 higher, though it can misrank them.", "The remaining notes are on the crystal's structure and ground state.", "The crystal lies 76 meV per atom above another structure of this formula, one from the Materials Project in space group R-3."]}, "run_times": {"this_property": ["The learned potential PET-OMat, relaxations of a supercell with a vacancy (79 atoms, 2 defect positions): 44 s on 16 vCPUs (Intel Xeon).", "r²SCAN relaxation in a fixed cell, 2 runs (3×3×3 k-mesh, spin-polarised): 50 s (80 atoms, 4 steps) and 53 s (79 atoms, 5 steps) on 16 vCPUs (AMD EPYC).", "r²SCAN single point, 3 runs (spin-polarised): from 19 s (20 atoms, 864 k-points) to 1.9 min (79 atoms, 6×6×6 k-mesh) on 16 vCPUs (AMD EPYC), summing to 2.8 min.", "r²SCAN single point (20 atoms, 108 k-points, spin-polarised): 19 s on 4 vCPUs (AMD EPYC).", "Together these used 85 vCPU-minutes.", "Its runs, timed or not, include those on the perfect crystal, but not any shared ones behind its element's energy."]}}